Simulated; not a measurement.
{"pair": "Cr–In", "atomic_numbers": [24, 49], "series": ["Short-range repulsion between Cr and another atom", "Short-range repulsion between In and another atom"], "about": "The energy of two neutral atoms as they're pushed together, over that of the separate atoms in the same method. It sets how an ion scatters and slows in plasma etching, sputtering and implantation. Each value is that of the lowest electronic state found with the nuclei at rest. A real collision can be too fast to stay in that state, and can eject electrons, and in a solid the neighbours change the last few eV.", "method": "All-electron calculations in PySCF, spin-unrestricted, with scalar relativity (spin-free X2C), Gaussian nuclei, density fitting and no spin–orbit coupling. The basis is Dyall's uncontracted all-electron triple-zeta one, to which we added even-tempered diffuse functions, and d and f functions in its gaps. It has no counterpoise correction. Of the functionals, r²SCAN is the main one, and only ωB97M-V has a term for dispersion.", "search": "At each distance r²SCAN searched the spins and the numbers of filled σ, π, δ and φ orbitals, in the like double-zeta basis, with real orbitals and the symmetry C2v. It moved one electron at a time, tried the neighbouring distances' configurations and orbitals, and tried opposite spins on the two atoms. The other methods ranked up to twelve of its configurations within 2 eV of its lowest, in that basis. Its own lowest few and each of theirs were then run in the triple-zeta basis, where each method gives its lowest. They all start from r²SCAN's orbitals, so they can miss a state that it puts higher or lacks, as where Hartree–Fock would part the two spins further, or slide into another of the same symmetry. No solution's stability was tested, so one may be a saddle point, and too high. For each free atom, up to eight within 2 eV were run in every method. A d-block atom was also run from every high-spin filling of its s and d orbitals, and of their hybrids. Under about 100 eV, Hartree–Fock then made a like search of its own for the pair, and gives the lower of its two results. MP2 and CCSD(T) weren't run on that search's states.", "correlated_methods": "CCSD(T) is unrestricted MP2 in the triple-zeta basis, plus the difference between CCSD(T) and MP2 in the double-zeta one, without its highest empty orbitals. For the pair it's the lowest over the configurations that are lowest in r²SCAN, ωB97M-V or MP2. A run with an amplitude over 0.6 has broken down, and isn't counted, for the pair or for an atom. CCSD(T) also needs the same Hartree–Fock determinant in both bases. So under 100 eV it isn't given where a jump in the difference between their MP2 correlation energies suggests otherwise, as at about 0.2% of points. MP2 and CCSD(T) correlate the outer 35 of the 73 electrons, and are given only at distances where a gap still lies between those and the rest. In MP2 tests of four heavy pairs that freeze shallow shells, that raised the repulsion by up to 4% at 20 to 110 eV, and by up to 16% at a few eV.", "formulas": "ZBL, Kr–C and Molière aren't calculations of this pair. They're the general screened Coulomb formulas that simulators of sputtering and implantation use, with the last two on Firsov's screening length, as in SDTrimSP's manual (Mutzke et al., report IPP 2019-02).", "numerical_checks": "A sample of 89 pairs was searched again, about twice as widely. Atoms with open d shells are the hardest to search, and there is one such atom in 39 of those pairs, and two in 14. Of the sample's 1845 distances, the second search was over 0.05 eV lower at 5 (at worst by 0.08 eV, for Mg–La at 2.2 Å, or 4% of its energy of 2.11 eV), and the first at 4 (at worst by 0.12 eV, for Br–Zr at 2 Å, or 7.1% of its energy of -1.67 eV). At 24 test geometries of 12 pairs, a much finer grid, exact integrals on the same density, and dropping fewer nearly dependent functions each moved r²SCAN's repulsion by at most 0.004 eV, and at most 0.7%.", "lab_check": "This sort of pair hasn't been checked against measurements, which we have only for pairs of noble gases. Pairs of noble gases missed our check against 26 curves of 14 pairs, which were fitted to the scattering of fast beams between 1954 and 1974, and mostly come from one review (Leonas, Sov. Phys. Usp. 15, 266 (1973)). At the middles of those curves, from 0.4 to 78 eV, r²SCAN's closest approach is off by a mean 5.4% (the mark was 5%, the signed mean is +3.7% and the worst 13%), CCSD(T)'s by 5.4% and the ZBL formula's by 9.7%. In its changes between pairs, of a mean 0.61 Å, r²SCAN is off by 21% (the mark was a third), with the right sign in 219 of the 222 over 0.1 Å.", "doubts": ["Some of these results are doubtful; see the notes after them."], "free_atoms_in_r²SCAN": {"Cr": {"spin": 6, "highest_filled_level_eV": -3.82}, "In": {"spin": 1, "highest_filled_level_eV": -3.06}}, "energies_eV": [{"distance_Å": 0.25, "r²SCAN": 11886.0, "LDA": 11858.4, "PBE0": 11881.0, "ωB97M-V": 11886.4, "Hartree–Fock": 11904.4, "ZBL": 11903.4, "Kr–C": 11540.3, "Molière": 11616.2}, {"distance_Å": 0.3, "r²SCAN": 7637.2, "LDA": 7616.5, "PBE0": 7632.8, "ωB97M-V": 7636.9, "Hartree–Fock": 7647.1, "MP2": 7641.6, "CCSD(T)": 7642.3, "ZBL": 7686.7, "Kr–C": 7486.8, "Molière": 7824.8}, {"distance_Å": 0.35, "r²SCAN": 5140.7, "LDA": 5123.9, "PBE0": 5137.3, "ωB97M-V": 5140.4, "Hartree–Fock": 5148.3, "MP2": 5143.6, "CCSD(T)": 5144.2, "ZBL": 5183.4, "Kr–C": 5059.8, "Molière": 5514.5}, {"distance_Å": 0.4, "r²SCAN": 3591.5, "LDA": 3576.8, "PBE0": 3588.6, "ωB97M-V": 3591.3, "Hartree–Fock": 3598.4, "MP2": 3594.4, "CCSD(T)": 3594.8, "ZBL": 3615.6, "Kr–C": 3528.3, "Molière": 4011.0}, {"distance_Å": 0.45, "r²SCAN": 2593.3, "LDA": 2580.6, "PBE0": 2591.1, "ωB97M-V": 2593.5, "Hartree–Fock": 2600.4, "MP2": 2596.4, "CCSD(T)": 2596.8, "ZBL": 2591.5, "Kr–C": 2523.2, "Molière": 2984.3}, {"distance_Å": 0.5, "r²SCAN": 1921.4, "LDA": 1910.6, "PBE0": 1919.9, "ωB97M-V": 1922.1, "Hartree–Fock": 1928.9, "MP2": 1924.2, "CCSD(T)": 1925.1, "ZBL": 1899.1, "Kr–C": 1842.5, "Molière": 2257.8}, {"distance_Å": 0.6, "r²SCAN": 1046.2, "LDA": 1038.3, "PBE0": 1045.0, "ωB97M-V": 1046.7, "Hartree–Fock": 1051.6, "MP2": 1047.2, "CCSD(T)": 1048.0, "ZBL": 1074.3, "Kr–C": 1033.3, "Molière": 1338.7}, {"distance_Å": 0.7, "r²SCAN": 591.7, "LDA": 585.6, "PBE0": 591.0, "ωB97M-V": 592.2, "Hartree–Fock": 597.0, "MP2": 592.0, "CCSD(T)": 592.9, "ZBL": 640.4, "Kr–C": 610.6, "Molière": 819.9}, {"distance_Å": 0.8, "r²SCAN": 357.2, "LDA": 352.3, "PBE0": 356.8, "ωB97M-V": 357.7, "Hartree–Fock": 362.8, "MP2": 356.7, "CCSD(T)": 358.0, "ZBL": 396.8, "Kr–C": 375.2, "Molière": 513.3}, {"distance_Å": 0.9, "r²SCAN": 227.8, "LDA": 223.6, "PBE0": 227.5, "ωB97M-V": 228.1, "Hartree–Fock": 233.3, "MP2": 226.8, "CCSD(T)": 228.2, "ZBL": 253.4, "Kr–C": 237.3, "Molière": 326.7}, {"distance_Å": 1.0, "r²SCAN": 150.7, "LDA": 147.0, "PBE0": 150.6, "ωB97M-V": 150.9, "Hartree–Fock": 156.0, "MP2": 149.5, "CCSD(T)": 150.9, "ZBL": 165.9, "Kr–C": 153.5, "Molière": 210.6}, {"distance_Å": 1.1, "r²SCAN": 101.5, "LDA": 97.9, "PBE0": 101.5, "ωB97M-V": 101.7, "Hartree–Fock": 106.9, "MP2": 100.5, "CCSD(T)": 101.6, "ZBL": 111.0, "Kr–C": 100.9, "Molière": 137.1}, {"distance_Å": 1.2, "r²SCAN": 68.36, "LDA": 65.49, "PBE0": 68.77, "ωB97M-V": 68.91, "Hartree–Fock": 71.9, "MP2": 68.03, "CCSD(T)": 68.8, "ZBL": 75.64, "Kr–C": 67.25, "Molière": 90.02}, {"distance_Å": 1.3, "r²SCAN": 45.38, "LDA": 43.01, "PBE0": 45.93, "ωB97M-V": 46.09, "Hartree–Fock": 48.85, "MP2": 45.67, "CCSD(T)": 46.09, "ZBL": 52.44, "Kr–C": 45.26, "Molière": 59.51}, {"distance_Å": 1.4, "r²SCAN": 30.13, "LDA": 27.98, "PBE0": 30.7, "ωB97M-V": 30.76, "Hartree–Fock": 33.25, "MP2": 30.84, "CCSD(T)": 31.13, "ZBL": 36.93, "Kr–C": 30.71, "Molière": 39.58}, {"distance_Å": 1.5, "r²SCAN": 20.1, "LDA": 18.18, "PBE0": 20.59, "ωB97M-V": 20.59, "Hartree–Fock": 22.82, "MP2": 20.62, "CCSD(T)": 20.44, "ZBL": 26.38, "Kr–C": 20.97, "Molière": 26.46}, {"distance_Å": 1.6, "r²SCAN": 13.4, "LDA": 11.78, "PBE0": 13.82, "ωB97M-V": 13.83, "Hartree–Fock": 15.8, "MP2": 13.77, "CCSD(T)": 13.69, "ZBL": 19.09, "Kr–C": 14.4, "Molière": 17.77}, {"distance_Å": 1.8, "r²SCAN": 5.571, "LDA": 4.464, "PBE0": 5.949, "ωB97M-V": 6.021, "Hartree–Fock": 7.591, "MP2": 5.876, "CCSD(T)": 5.843, "ZBL": 10.36, "Kr–C": 6.881, "Molière": 8.101}, {"distance_Å": 2.0, "r²SCAN": 1.944, "LDA": 1.07, "PBE0": 2.27, "ωB97M-V": 2.33, "Hartree–Fock": 3.579, "MP2": 2.142, "CCSD(T)": 2.203, "ZBL": 5.845, "Kr–C": 3.333, "Molière": 3.74}, {"distance_Å": 2.2, "r²SCAN": 0.295, "LDA": -0.543, "PBE0": 0.562, "ωB97M-V": 0.312, "Hartree–Fock": 1.57, "MP2": 0.294, "CCSD(T)": 0.175, "ZBL": 3.403, "Kr–C": 1.632, "Molière": 1.744}, {"distance_Å": 2.4, "r²SCAN": -0.478, "LDA": -1.39, "PBE0": -0.42, "ωB97M-V": -0.642, "Hartree–Fock": 0.581, "MP2": -0.353, "CCSD(T)": -0.689, "ZBL": 2.031, "Kr–C": 0.806, "Molière": 0.82}, {"distance_Å": 2.6, "r²SCAN": -0.897, "LDA": -1.698, "PBE0": -0.85, "ωB97M-V": -1.039, "Hartree–Fock": 0.122, "MP2": -0.714, "CCSD(T)": -1.051, "ZBL": 1.235, "Kr–C": 0.401, "Molière": 0.388}], "closest_approach": {"about": "The turning point of a head-on collision with that energy in the centre-of-mass frame, by interpolating each method's energies.", "values": [{"energy_eV": 1, "distance_Å": {"r²SCAN": 2.095, "LDA": 2.006, "PBE0": 2.136, "ωB97M-V": 2.115, "Hartree–Fock": 2.298, "MP2": 2.1, "CCSD(T)": 2.1, "ZBL": 2.687, "Kr–C": 2.338, "Molière": 2.347}, "formulas'_errors_in_%_of_r²SCAN's_distance": {"ZBL": 28.2, "Kr–C": 11.6, "Molière": 12.0}, "of_the_methods_but_Hartree–Fock": {"spread_in_%_of_r²SCAN's_distance": 6.2, "against_ZBL": "all stop the atoms closer together"}}, {"energy_eV": 3, "distance_Å": {"r²SCAN": 1.924, "LDA": 1.869, "PBE0": 1.946, "ωB97M-V": 1.953, "Hartree–Fock": 2.045, "MP2": 1.94, "CCSD(T)": 1.944, "ZBL": 2.248, "Kr–C": 2.029, "Molière": 2.058}, "formulas'_errors_in_%_of_r²SCAN's_distance": {"ZBL": 16.9, "Kr–C": 5.5, "Molière": 7.0}, "of_the_methods_but_Hartree–Fock": {"spread_in_%_of_r²SCAN's_distance": 4.4, "against_ZBL": "all stop the atoms closer together"}}, {"energy_eV": 10, "distance_Å": {"r²SCAN": 1.669, "LDA": 1.636, "PBE0": 1.679, "ωB97M-V": 1.68, "Hartree–Fock": 1.725, "MP2": 1.677, "CCSD(T)": 1.676, "ZBL": 1.812, "Kr–C": 1.698, "Molière": 1.746}, "formulas'_errors_in_%_of_r²SCAN's_distance": {"ZBL": 8.6, "Kr–C": 1.7, "Molière": 4.6}, "of_the_methods_but_Hartree–Fock": {"spread_in_%_of_r²SCAN's_distance": 2.6, "against_ZBL": "all stop the atoms closer together"}}, {"energy_eV": 30, "distance_Å": {"r²SCAN": 1.401, "LDA": 1.384, "PBE0": 1.406, "ωB97M-V": 1.406, "Hartree–Fock": 1.427, "MP2": 1.407, "CCSD(T)": 1.409, "ZBL": 1.461, "Kr–C": 1.406, "Molière": 1.469}, "formulas'_errors_in_%_of_r²SCAN's_distance": {"ZBL": 4.3, "Kr–C": 0.4, "Molière": 4.8}, "of_the_methods_but_Hartree–Fock": {"spread_in_%_of_r²SCAN's_distance": 1.8, "against_ZBL": "all stop the atoms closer together"}}, {"energy_eV": 100, "distance_Å": {"r²SCAN": 1.104, "LDA": 1.095, "PBE0": 1.104, "ωB97M-V": 1.104, "Hartree–Fock": 1.117, "MP2": 1.101, "CCSD(T)": 1.104, "ZBL": 1.127, "Kr–C": 1.102, "Molière": 1.175}, "formulas'_errors_in_%_of_r²SCAN's_distance": {"ZBL": 2.1, "Kr–C": -0.1, "Molière": 6.4}, "of_the_methods_but_Hartree–Fock": {"spread_in_%_of_r²SCAN's_distance": 0.9, "against_ZBL": "all stop the atoms closer together"}}, {"energy_eV": 300, "distance_Å": {"r²SCAN": 0.838, "LDA": 0.834, "PBE0": 0.837, "ωB97M-V": 0.838, "Hartree–Fock": 0.842, "MP2": 0.837, "CCSD(T)": 0.838, "ZBL": 0.862, "Kr–C": 0.848, "Molière": 0.919}, "formulas'_errors_in_%_of_r²SCAN's_distance": {"ZBL": 2.9, "Kr–C": 1.3, "Molière": 9.7}, "of_the_methods_but_Hartree–Fock": {"spread_in_%_of_r²SCAN's_distance": 0.5, "against_ZBL": "all stop the atoms closer together"}}, {"energy_eV": 1000, "distance_Å": {"r²SCAN": 0.608, "LDA": 0.606, "PBE0": 0.608, "ωB97M-V": 0.608, "Hartree–Fock": 0.609, "MP2": 0.608, "CCSD(T)": 0.608, "ZBL": 0.613, "Kr–C": 0.606, "Molière": 0.659}, "formulas'_errors_in_%_of_r²SCAN's_distance": {"ZBL": 0.9, "Kr–C": -0.3, "Molière": 8.4}, "of_the_methods_but_Hartree–Fock": {"spread_in_%_of_r²SCAN's_distance": 0.3, "against_ZBL": "all stop the atoms closer together"}}, {"energy_eV": 3000, "distance_Å": {"r²SCAN": 0.4271, "LDA": 0.4264, "PBE0": 0.427, "ωB97M-V": 0.4271, "Hartree–Fock": 0.4274, "MP2": 0.4272, "CCSD(T)": 0.4273, "ZBL": 0.4276, "Kr–C": 0.4238, "Molière": 0.4491}, "formulas'_errors_in_%_of_r²SCAN's_distance": {"ZBL": 0.1, "Kr–C": -0.8, "Molière": 5.2}, "of_the_methods_but_Hartree–Fock": {"spread_in_%_of_r²SCAN's_distance": 0.2, "against_ZBL": "all stop the atoms closer together"}}]}, "momentum_transfer_cross_section": {"about": "The classical scattering integral of 1 − cos θ over the impact area, at that energy in the centre-of-mass frame, by our own quadrature. A calculated curve counts only where it's positive, so the pair's attraction is left out. The nuclear stopping is the energy that the moving atom loses to one at rest, integrated over the impact area, and so is that area times half its loss in a head-on collision. It's for the elements' mean masses, and leaves out electronic stopping.", "values": [{"energy_eV": 100, "area_Å²": {"r²SCAN": 4.48, "LDA": 4.41, "PBE0": 4.49, "ωB97M-V": 4.5, "Hartree–Fock": 4.58, "MP2": 4.48, "CCSD(T)": 4.5, "ZBL": 4.67, "Kr–C": 4.44, "Molière": 4.97}, "formulas'_errors_in_%_of_r²SCAN's_area": {"ZBL": 4.1, "Kr–C": -1.0, "Molière": 10.9}, "nuclear_stopping": {"Cr on In": {"energy_in_the_laboratory_eV": 145, "eV_Å²": {"r²SCAN": 280.0, "ZBL": 291.0}}, "In on Cr": {"energy_in_the_laboratory_eV": 321, "eV_Å²": {"r²SCAN": 617.0, "ZBL": 642.0}}}}, {"energy_eV": 300, "area_Å²": {"r²SCAN": 2.68, "LDA": 2.66, "PBE0": 2.68, "ωB97M-V": 2.69, "Hartree–Fock": 2.72, "MP2": 2.67, "CCSD(T)": 2.69, "ZBL": 2.8, "Kr–C": 2.71, "Molière": 3.15}, "formulas'_errors_in_%_of_r²SCAN's_area": {"ZBL": 4.4, "Kr–C": 1.0, "Molière": 17.3}, "nuclear_stopping": {"Cr on In": {"energy_in_the_laboratory_eV": 436, "eV_Å²": {"r²SCAN": 502.0, "ZBL": 524.0}}, "In on Cr": {"energy_in_the_laboratory_eV": 962, "eV_Å²": {"r²SCAN": 1110.0, "ZBL": 1160.0}}}}, {"energy_eV": 1000, "area_Å²": {"r²SCAN": 1.42, "LDA": 1.41, "PBE0": 1.42, "ωB97M-V": 1.42, "Hartree–Fock": 1.43, "MP2": 1.42, "CCSD(T)": 1.42, "ZBL": 1.48, "Kr–C": 1.44, "Molière": 1.71}, "formulas'_errors_in_%_of_r²SCAN's_area": {"ZBL": 4.0, "Kr–C": 1.4, "Molière": 20.3}, "nuclear_stopping": {"Cr on In": {"energy_in_the_laboratory_eV": 1453, "eV_Å²": {"r²SCAN": 886.0, "ZBL": 921.0}}, "In on Cr": {"energy_in_the_laboratory_eV": 3208, "eV_Å²": {"r²SCAN": 1960.0, "ZBL": 2030.0}}}}, {"energy_eV": 3000, "area_Å²": {"r²SCAN": 0.75, "LDA": 0.748, "PBE0": 0.75, "ωB97M-V": 0.75, "Hartree–Fock": 0.751, "MP2": 0.751, "CCSD(T)": 0.751, "ZBL": 0.751, "Kr–C": 0.736, "Molière": 0.853}, "formulas'_errors_in_%_of_r²SCAN's_area": {"ZBL": 0.1, "Kr–C": -1.8, "Molière": 13.8}, "nuclear_stopping": {"Cr on In": {"energy_in_the_laboratory_eV": 4359, "eV_Å²": {"r²SCAN": 1400.0, "ZBL": 1400.0}}, "In on Cr": {"energy_in_the_laboratory_eV": 9625, "eV_Å²": {"r²SCAN": 3100.0, "ZBL": 3100.0}}}}]}, "electronic_states": {"about": "In r²SCAN. The screening is the energy as a share of the bare nuclei's repulsion. The spin is the excess of electrons with one spin over those with the other, or 2S. Where S² is well over S(S + 1), the determinant mixes several spin states, and its spin needn't be the true ground state's. Other methods' spins are given where their lowest configuration's differs. A dipole is positive if the second atom's end is. The next configuration's energy is over the lowest's, and is given only where one that was run lies within 1 eV. It has to differ in its numbers of σ, π, δ or φ electrons, or of doubly filled orbitals.", "values": [{"distance_Å": 0.25, "screening": 0.175, "electrons": "30 σ, 29 π, 12 δ, 2 φ", "spin": 1, "S²": 1.44, "highest_filled_level_eV": -2.06, "dipole_D": -0.64, "spin_in_other_methods": {"PBE0": 3, "Hartree–Fock": 3}, "next_configuration_eV": 0.51, "starts_tried": 18}, {"distance_Å": 0.3, "screening": 0.135, "electrons": "30 σ, 30 π, 12 δ, 1 φ", "spin": 3, "S²": 3.76, "highest_filled_level_eV": -3.48, "dipole_D": 1.6, "spin_in_other_methods": {"LDA": 1, "PBE0": 1, "ωB97M-V": 1, "Hartree–Fock": 1, "MP2": 1, "CCSD(T)": 1}, "next_configuration_eV": 0.11, "starts_tried": 10}, {"distance_Å": 0.35, "screening": 0.106, "electrons": "29 σ, 32 π, 12 δ", "spin": 1, "S²": 0.76, "highest_filled_level_eV": -5.88, "dipole_D": 1.74, "starts_tried": 8}, {"distance_Å": 0.4, "screening": 0.0848, "electrons": "29 σ, 32 π, 12 δ", "spin": 1, "S²": 0.76, "highest_filled_level_eV": -5.92, "dipole_D": 1.52, "starts_tried": 6}, {"distance_Å": 0.45, "screening": 0.0689, "electrons": "29 σ, 32 π, 12 δ", "spin": 1, "S²": 0.76, "highest_filled_level_eV": -5.72, "dipole_D": 0.99, "starts_tried": 9}, {"distance_Å": 0.5, "screening": 0.0567, "electrons": "30 σ, 31 π, 12 δ", "spin": 3, "S²": 3.76, "highest_filled_level_eV": -5.06, "dipole_D": 0.59, "spin_in_other_methods": {"LDA": 1}, "next_configuration_eV": 0.08, "starts_tried": 14}, {"distance_Å": 0.6, "screening": 0.0371, "electrons": "31 σ, 30 π, 12 δ", "spin": 3, "S²": 3.76, "highest_filled_level_eV": -3.99, "dipole_D": 0.1, "spin_in_other_methods": {"LDA": 1, "ωB97M-V": 1}, "next_configuration_eV": 0.13, "starts_tried": 13}, {"distance_Å": 0.7, "screening": 0.0245, "electrons": "30 σ, 31 π, 12 δ", "spin": 1, "S²": 0.77, "highest_filled_level_eV": -3.67, "dipole_D": -2.33, "spin_in_other_methods": {"Hartree–Fock": 3}, "next_configuration_eV": 0.17, "starts_tried": 13}, {"distance_Å": 0.8, "screening": 0.0169, "electrons": "30 σ, 31 π, 12 δ", "spin": 1, "S²": 0.77, "highest_filled_level_eV": -3.88, "dipole_D": -2.41, "spin_in_other_methods": {"Hartree–Fock": 3}, "next_configuration_eV": 0.38, "starts_tried": 15}, {"distance_Å": 0.9, "screening": 0.0121, "electrons": "30 σ, 31 π, 12 δ", "spin": 1, "S²": 0.77, "highest_filled_level_eV": -4.01, "dipole_D": -2.9, "spin_in_other_methods": {"Hartree–Fock": 3}, "next_configuration_eV": 0.25, "starts_tried": 17}, {"distance_Å": 1.0, "screening": 0.0089, "electrons": "31 σ, 30 π, 12 δ", "spin": 3, "S²": 3.76, "highest_filled_level_eV": -4.32, "dipole_D": 0.24, "spin_in_other_methods": {"LDA": 1, "ωB97M-V": 1}, "next_configuration_eV": 0.18, "starts_tried": 18}, {"distance_Å": 1.1, "screening": 0.00659, "electrons": "31 σ, 30 π, 12 δ", "spin": 3, "S²": 3.76, "highest_filled_level_eV": -4.39, "dipole_D": -0.8, "spin_in_other_methods": {"ωB97M-V": 1, "Hartree–Fock": 7}, "next_configuration_eV": 0.13, "starts_tried": 22}, {"distance_Å": 1.2, "screening": 0.00484, "electrons": "31 σ, 31 π, 11 δ", "spin": 5, "S²": 8.76, "highest_filled_level_eV": -4.47, "dipole_D": -0.48, "spin_in_other_methods": {"LDA": 3, "ωB97M-V": 3, "Hartree–Fock": 7}, "next_configuration_eV": 0.01, "starts_tried": 23}, {"distance_Å": 1.3, "screening": 0.00348, "electrons": "31 σ, 32 π, 10 δ", "spin": 3, "S²": 4.82, "highest_filled_level_eV": -4.47, "dipole_D": -2.84, "spin_in_other_methods": {"Hartree–Fock": 7, "MP2": 7}, "next_configuration_eV": 0.29, "starts_tried": 21}, {"distance_Å": 1.4, "screening": 0.00249, "electrons": "31 σ, 32 π, 10 δ", "spin": 3, "S²": 4.65, "highest_filled_level_eV": -4.07, "dipole_D": -3.3, "spin_in_other_methods": {"Hartree–Fock": 7, "MP2": 7, "CCSD(T)": "7, though it failed on another state, which may be lower"}, "next_configuration_eV": 0.43, "starts_tried": 18}, {"distance_Å": 1.5, "screening": 0.00178, "electrons": "31 σ, 32 π, 10 δ", "spin": 3, "S²": 4.61, "highest_filled_level_eV": -3.79, "dipole_D": -3.54, "spin_in_other_methods": {"Hartree–Fock": 7}, "next_configuration_eV": 0.24, "starts_tried": 18}, {"distance_Å": 1.6, "screening": 0.00127, "electrons": "32 σ, 31 π, 10 δ", "spin": 5, "S²": 9.15, "highest_filled_level_eV": -4.09, "dipole_D": -0.57, "spin_in_other_methods": {"LDA": 3, "ωB97M-V": 3, "Hartree–Fock": 7, "MP2": 7, "CCSD(T)": 3}, "next_configuration_eV": 0.06, "starts_tried": 17}, {"distance_Å": 1.8, "screening": 0.000592, "electrons": "32 σ, 31 π, 10 δ", "spin": 5, "S²": 9.21, "highest_filled_level_eV": -3.77, "dipole_D": -1.02, "spin_in_other_methods": {"Hartree–Fock": 7, "MP2": 7}, "next_configuration_eV": 0.45, "starts_tried": 16}, {"distance_Å": 2.0, "screening": 0.00023, "electrons": "32 σ, 31 π, 10 δ", "spin": 5, "S²": 9.32, "highest_filled_level_eV": -3.51, "dipole_D": -1.36, "spin_in_other_methods": {"Hartree–Fock": 7, "MP2": 7}, "next_configuration_eV": 0.26, "starts_tried": 20}, {"distance_Å": 2.2, "screening": 3.84e-05, "electrons": "32 σ, 31 π, 10 δ", "spin": 5, "S²": 9.44, "highest_filled_level_eV": -3.32, "dipole_D": -1.6, "spin_in_other_methods": {"Hartree–Fock": 7}, "next_configuration_eV": 0.1, "starts_tried": 19}, {"distance_Å": 2.4, "screening": -6.77e-05, "electrons": "33 σ, 30 π, 10 δ", "spin": 5, "S²": 8.83, "highest_filled_level_eV": -3.53, "dipole_D": -0.88, "spin_in_other_methods": {"Hartree–Fock": 7}, "next_configuration_eV": 0.07, "starts_tried": 22}, {"distance_Å": 2.6, "screening": -0.000138, "electrons": "33 σ, 30 π, 10 δ", "spin": 5, "S²": 8.91, "highest_filled_level_eV": -3.55, "dipole_D": -0.89, "spin_in_other_methods": {"Hartree–Fock": 7}, "next_configuration_eV": 0.2, "starts_tried": 22}]}, "convergence_with_the_basis": [{"distance_Å": 0.45, "r²SCAN_eV": {"double_zeta": 2631.9, "triple_zeta": 2593.3, "quadruple_zeta": 2587.5}, "triple_over_quadruple_in_%": 0.2}, {"distance_Å": 0.8, "r²SCAN_eV": {"double_zeta": 366.7, "triple_zeta": 357.2, "quadruple_zeta": 355.7}, "triple_over_quadruple_in_%": 0.4}, {"distance_Å": 1.4, "r²SCAN_eV": {"double_zeta": 30.37, "triple_zeta": 30.13, "quadruple_zeta": 30.09}, "triple_over_quadruple_in_%": 0.1}, {"distance_Å": 2.0, "r²SCAN_eV": {"double_zeta": 1.886, "triple_zeta": 1.944, "quadruple_zeta": 1.936}, "triple_over_quadruple_in_%": 0.4}], "against_VASP": {"about": "How close VASP's PAW files can come. These are other runs than those above: r²SCAN without spin and with Fermi smearing of 0.3 eV, for the pair and its atoms, so that both codes treat spin and occupations alike. The values are free energies. VASP had its PBE-made files, a cubic box of 11 Å and the stated cutoff. Its error is against PySCF with all electrons, and includes those of its frozen cores, its overlapping spheres, its cutoff and its box, and that of PySCF's basis. The box's reached 3.5% in tests with Cs, at 3 eV. VASP's error is given as a percentage only where the all-electron repulsion is over 3 eV. A null is a run that didn't converge or finish, as VASP's may not where its spheres overlap far.", "values": [{"distance_Å": 0.9, "all_electrons_eV": 223.2, "VASP_eV": {"Cr and In at 400 eV": 24.25, "Cr_pv and In_d at 400 eV": 93.09, "Cr_sv_GW and In_sv_GW at 900 eV": 288.8}, "error_in_%": {"Cr and In at 400 eV": -89.1, "Cr_pv and In_d at 400 eV": -58.3, "Cr_sv_GW and In_sv_GW at 900 eV": 29.4}}, {"distance_Å": 1.0, "all_electrons_eV": 146.2, "VASP_eV": {"Cr and In at 400 eV": 15.12, "Cr_pv and In_d at 400 eV": 52.31, "Cr_sv_GW and In_sv_GW at 900 eV": 170.3}, "error_in_%": {"Cr and In at 400 eV": -89.7, "Cr_pv and In_d at 400 eV": -64.2, "Cr_sv_GW and In_sv_GW at 900 eV": 16.5}}, {"distance_Å": 1.1, "all_electrons_eV": 96.9, "VASP_eV": {"Cr and In at 400 eV": 10.01, "Cr_pv and In_d at 400 eV": 33.5, "Cr_sv_GW and In_sv_GW at 900 eV": 103.5}, "error_in_%": {"Cr and In at 400 eV": -89.7, "Cr_pv and In_d at 400 eV": -65.4, "Cr_sv_GW and In_sv_GW at 900 eV": 6.8}}, {"distance_Å": 1.2, "all_electrons_eV": 64.05, "VASP_eV": {"Cr and In at 400 eV": 7.186, "Cr_pv and In_d at 400 eV": 25.06, "Cr_sv_GW and In_sv_GW at 900 eV": 65.32}, "error_in_%": {"Cr and In at 400 eV": -88.8, "Cr_pv and In_d at 400 eV": -60.9, "Cr_sv_GW and In_sv_GW at 900 eV": 2.0}}, {"distance_Å": 1.3, "all_electrons_eV": 41.96, "VASP_eV": {"Cr and In at 400 eV": 5.576, "Cr_pv and In_d at 400 eV": 20.58, "Cr_sv_GW and In_sv_GW at 900 eV": 42.12}, "error_in_%": {"Cr and In at 400 eV": -86.7, "Cr_pv and In_d at 400 eV": -51.0, "Cr_sv_GW and In_sv_GW at 900 eV": 0.4}}, {"distance_Å": 1.4, "all_electrons_eV": 27.2, "VASP_eV": {"Cr and In at 400 eV": 4.544, "Cr_pv and In_d at 400 eV": 17.07, "Cr_sv_GW and In_sv_GW at 900 eV": 27.24}, "error_in_%": {"Cr and In at 400 eV": -83.3, "Cr_pv and In_d at 400 eV": -37.2, "Cr_sv_GW and In_sv_GW at 900 eV": 0.2}}, {"distance_Å": 1.5, "all_electrons_eV": 17.39, "VASP_eV": {"Cr and In at 400 eV": 3.737, "Cr_pv and In_d at 400 eV": 13.52, "Cr_sv_GW and In_sv_GW at 900 eV": 17.45}, "error_in_%": {"Cr and In at 400 eV": -78.5, "Cr_pv and In_d at 400 eV": -22.3, "Cr_sv_GW and In_sv_GW at 900 eV": 0.3}}, {"distance_Å": 1.6, "all_electrons_eV": 10.88, "VASP_eV": {"Cr and In at 400 eV": 2.969, "Cr_pv and In_d at 400 eV": 9.888, "Cr_sv_GW and In_sv_GW at 900 eV": 10.93}, "error_in_%": {"Cr and In at 400 eV": -72.7, "Cr_pv and In_d at 400 eV": -9.1, "Cr_sv_GW and In_sv_GW at 900 eV": 0.5}}, {"distance_Å": 1.8, "all_electrons_eV": 3.596, "VASP_eV": {"Cr and In at 400 eV": 1.337, "Cr_pv and In_d at 400 eV": 3.812, "Cr_sv_GW and In_sv_GW at 900 eV": 3.628}, "error_in_%": {"Cr and In at 400 eV": -62.8, "Cr_pv and In_d at 400 eV": 6.0, "Cr_sv_GW and In_sv_GW at 900 eV": 0.9}}, {"distance_Å": 2.0, "all_electrons_eV": 0.301, "VASP_eV": {"Cr and In at 400 eV": -0.215, "Cr_pv and In_d at 400 eV": 0.436, "Cr_sv_GW and In_sv_GW at 900 eV": 0.331}}, {"distance_Å": 2.2, "all_electrons_eV": -1.134, "VASP_eV": {"Cr and In at 400 eV": -1.254, "Cr_pv and In_d at 400 eV": -1.05, "Cr_sv_GW and In_sv_GW at 900 eV": -1.101}}]}, "notes_on_the_results": {"doubts": ["At 1.2, 1.3 Å a coupled-cluster amplitude is over 0.25, so one determinant describes the pair poorly, and MP2 and CCSD(T) are less sure there."]}, "run_times": ["a free atom's levels in PySCF, in r²SCAN and then Hartree–Fock, to choose its frozen core, 2 runs (1 atoms): 3 to 7 s each on 16 vCPUs (AMD EPYC).", "all-electron runs of a free atom in PySCF: a search of its configurations in r²SCAN, and then LDA, PBE0, ωB97M-V, Hartree–Fock, MP2 and CCSD(T), 2 runs (1 atoms): 30 to 36 s each on 16 vCPUs (AMD EPYC, Intel Xeon).", "all-electron runs of the pair at each distance in PySCF: a search of its configurations in r²SCAN, and then LDA, PBE0, ωB97M-V, Hartree–Fock, MP2 and CCSD(T) (2 atoms): 10,262 s on 32 vCPUs (Intel Xeon).", "a search of the pair's configurations, in all-electron Hartree–Fock in PySCF (2 atoms): 3,051 s on 16 vCPUs (Intel Xeon).", "all-electron runs of a free atom in PySCF, from each high-spin filling of its s and d orbitals: r²SCAN, LDA, PBE0, ωB97M-V, Hartree–Fock, MP2 and CCSD(T) (1 atoms): 90 s on 16 vCPUs (AMD EPYC).", "all-electron r²SCAN single points without spin in PySCF, of the pair and its atoms (2 atoms): 247 s on 16 vCPUs (AMD EPYC)."]}